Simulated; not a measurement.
{"subject": "A step of wet etching: the Si–N bond of SiF₃–NHBH₂, attacked in water by H₃O⁺ (hydrolysis), with 3 further water molecules", "context": "The cluster is a free molecule that stands for one site of SiBN, with no lattice to hold it. The etchant is met in acid baths. Clusters and etchants are crossed systematically, so this needn't be a workable etch, and one step's rate isn't a film's etch rate.", "cluster_smiles": "B[NH:2][Si:1](F)(F)F", "etchant_smiles": "[OH3+:3]", "numbered_atoms": "1 is the centre, 2 leaves it, and 3 or an atom like it attacks. Protons on N, O, S and halogens are free to move, so the names are of the starting forms.", "total_charge": 1, "method": {"search": "A learned potential (OrbMol-v2), with a correction for the solvent that we fitted to DFT, searched at random for the complexes, intermediates and saddles, with protons passing directly or by way of the other molecules. It kept only paths on which the named etchant breaks the named bond, though a water may bind the centre too, and which leave the cluster's other bonds whole. So an attack by another of the molecules, on another bond or on a capping group may be faster. Most of that search ran on a quicker network that we taught to copy the potential, which then refined the lowest. All structures are closed shells, so no path by way of radicals, or of the solid's own electrons and holes, was searched.", "structures_and_vibrations": "B3LYP-D4 in PySCF, in a C-PCM continuum of water with SMD's radii (but at least 2 Å for metals), then converged the lowest candidates, followed each saddle downhill to both its ends by relaxations in short steps, and gave the vibrations, by differences of its forces. Its basis is def2-SVP on H to F, and def2-TZVP on heavier atoms without the main groups' f functions, with diffuse functions on N, chalcogens and halogens. Every structure, vibration and energy here is from DFT or beyond. ", "energies": "Final energies are single points by PySCF, in the def2-TZVPD basis with density fitting, in SMD's continuum of water at 25 °C, with SMD18's radii for Br and I and at least 2 Å for each metal. Elements past Kr have def2's scalar-relativistic core potentials, and there is no other relativity, no spin–orbit coupling and no counterpoise correction. The second continuum is C-PCM, with 1.2 times the van der Waals radii (1.32 Å for H, and at least 2.4 Å for metals) and no surface tensions. The values in a vacuum are on the same structures. There most ions with two or more negative charges don't bind their last electrons, which only the basis holds in. CCSD(T) is a composite estimate of its basis limit in a vacuum, with ωB97M-V's solvation energy added: Hartree–Fock in quadruple zeta, MP2's correlation extrapolated from triple and quadruple zeta (both by PySCF), and Psi4's DLPNO-CCSD(T) less its local MP2 in triple zeta, with its normal cut-offs, but for a tight one on pairs and looser ones on triples. The bases are jun-cc-pV(n+d)Z for H, B to F and Al to Cl, cc-pwCVnZ for the d block, and aug-cc-pwCVnZ less its highest diffuse shell for the heavier p block, with core potentials from Cu on. The d block's outer cores and the heavier p block's d shells are correlated, and other cores are frozen. On 14 small reactions of ours, the local approximation was 0.014 eV (0.6% of their mean size) from canonical CCSD(T) on average, and at most 0.04 eV (3%), and bound every complex a little too weakly.", "charges_and_bond_orders": "Charges, Wiberg's bond orders (both in intrinsic atomic orbitals) and frontier levels are ωB97M-V's in SMD. Atoms are numbered by their lines in that point's own structure, and angles are in degrees.", "free_energies": "A free energy adds to each method's energy the zero-point and thermal terms of a rigid rotor and harmonic oscillator, with Grimme's free-rotor entropy for soft modes, at 1 mol/L. Each state is the lowest arrangement that was found for it, with no symmetry number or entropy of conformers, so values are for one bond. Changes of conformer and of hydrogen bonds, the moves of protons away from an intermediate's centre or within the reactants' and products' complexes, and a metal's uptake of water are all taken to be fast.", "barriers_and_rates": "The barrier is the largest rise in free energy along the path, from the separate reactants, their complex, or any intermediate that is reached before that rise's top. B3LYP-D4, with estimated thermal terms, judges which minima off the path are so reached. But where such a minimum seemed deep enough to raise the barrier, and its way in lay within about 30 kJ/mol of that top, ωB97M-V at 25 °C settles it for all methods. Every method's barrier is along the path that is lowest by ωB97M-V, which needn't be its own lowest. Rates are Eyring's, with no tunnelling or recrossing. The continuum is that of pure water at 25 °C at every temperature, which is a rough stand-in for a hot or concentrated bath, and its own entropy is counted in the energy. Bringing molecules together costs a gas's entropy here, so a barrier from the separate reactants probably grows too fast with temperature, by roughly 15 kJ/mol in 100 K, and these rates give no reliable activation energy."}, "known_errors": "These calculations missed their check against measurements, in every method. On 31 measured rates of molecules in water, ωB97M-V's barriers are 13 kJ/mol (17%) off on average, which is over a hundredfold in rate. It orders 49 of 53 clearly different pairs of molecules' rates rightly, but its differences are about as far off as the measured ones are large. Against 19 etch rates of Si, Ge and their compounds, each taken as one site's barrier, it's 27 kJ/mol (30%) off, and orders only 16 of 21 clear pairs rightly, so it doesn't predict selectivities. Its 22 activation energies are 30 kJ/mol (51%) too low on average. No molecule tested an oxidation, fluoride's attack on Si, or any bond of Si or Ge but Si–O, and nothing tested HfO₂, ZrO₂, a low-k film or any III–V compound but AlN. For Si–N bonds, ωB97M-V's barriers are 38 kJ/mol (40%) too low on average against six etch rates of silicon nitride, and they wrongly make it faster than silica in dilute HF. H₃O⁺ has to stay beside the bond, and one of its own few waters attacks, so its barrier is probably higher than in a bath. Water's own path also runs in such a bath, so a barrier above water's doesn't mean that this etchant slows the step. In our own tests, three new searches in place of the one, with an earlier and less thorough way of following them up, moved 102 barriers by 4 kJ/mol (6%) on average, 13 of them by over 10, and by at most 26. Converging and vibrating the structures again in a triple-zeta basis on every atom moved 21 smaller cases' barriers by 1.2 kJ/mol (1.4%) on average, and by at most 4. The forces leave out the grid's response. Adding it, on a finer grid, moved 34 structures' free energies by 0.3 kJ/mol on average (0.4% of a typical barrier), and by at most 3.", "separate_reactants": {"about": "The zero of every level is the cluster alone at 1 mol/L, and the etchant together with its waters at 1 mol/L, each in the continuum.", "cluster": {"centre": "Si3", "centre's_charge": 2.12, "centre's_neighbours": [{"atoms": "Si3–N2", "group": "NH(B), which leaves", "length_ang": 1.688, "bond_order": 0.76, "charge": -1.01, "hydrogen_bonds_accepted": 0}, {"atoms": "Si3–F4", "group": "F", "length_ang": 1.586, "bond_order": 0.67, "charge": -0.56, "hydrogen_bonds_accepted": 0, "angle_from_the_leaving_atom": 110}, {"atoms": "Si3–F5", "group": "F", "length_ang": 1.588, "bond_order": 0.66, "charge": -0.56, "hydrogen_bonds_accepted": 0, "angle_from_the_leaving_atom": 113}, {"atoms": "Si3–F6", "group": "F", "length_ang": 1.589, "bond_order": 0.66, "charge": -0.56, "hydrogen_bonds_accepted": 0, "angle_from_the_leaving_atom": 113}], "highest_filled_eV": -11.646, "lowest_empty_eV": 0.733}, "etchant_with_its_waters": {"molecules": "H₃O⁺ + 3 H₂O", "highest_filled_eV": -12.24, "imaginary_modes_counted_as_real_per_cm": ["30i"]}}, "mechanism": "associative: the centre takes a new group, and the bond breaks afterwards", "lowest_path_found": [{"point": "the reactants' complex", "molecules": "BSiH₃NF₃ + H₃O⁺ + 3 H₂O", "free_energy_at_25_C_kJ_per_mol": {"ωB97M-V": 36.0, "PBE0-D3(BJ)": 33.6, "r²SCAN-D4": 33.9, "LC-ωPBE-D3(BJ)": 37.3, "CCSD(T)": 37.7, "ωB97M-V in C-PCM": 43.7}, "energy_without_thermal_terms_by_ωB97M-V_kJ_per_mol": -20.2, "centre": "Si3", "centre's_charge": 2.11, "centre's_neighbours": [{"atoms": "Si3–N2", "group": "NH(B), which leaves", "length_ang": 1.682, "bond_order": 0.78, "charge": -1.01, "hydrogen_bonds_accepted": 0}, {"atoms": "Si3–F4", "group": "F", "length_ang": 1.586, "bond_order": 0.67, "charge": -0.56, "hydrogen_bonds_accepted": 0, "angle_from_the_leaving_atom": 113}, {"atoms": "Si3–F5", "group": "F", "length_ang": 1.59, "bond_order": 0.66, "charge": -0.56, "hydrogen_bonds_accepted": 0, "angle_from_the_leaving_atom": 111}, {"atoms": "Si3–F6", "group": "F", "length_ang": 1.593, "bond_order": 0.66, "charge": -0.56, "hydrogen_bonds_accepted": 0, "angle_from_the_leaving_atom": 114}]}, {"point": "saddle 1", "what": "Between the two ends of its descents, Si3–O9 forms.", "unstable_mode_per_cm": "127i", "that_mode_mostly_changes": ["Si3–O9"], "free_energy_at_25_C_kJ_per_mol": {"ωB97M-V": 53.9, "PBE0-D3(BJ)": 56.2, "r²SCAN-D4": 51.1, "LC-ωPBE-D3(BJ)": 57.9, "CCSD(T)": 61.2, "ωB97M-V in C-PCM": 74.9}, "energy_without_thermal_terms_by_ωB97M-V_kJ_per_mol": -17.9, "centre": "Si3", "centre's_charge": 2.04, "centre's_neighbours": [{"atoms": "Si3–N2", "group": "NH(B), which leaves", "length_ang": 1.711, "bond_order": 0.75, "charge": -0.98, "hydrogen_bonds_accepted": 0}, {"atoms": "Si3–F4", "group": "F", "length_ang": 1.606, "bond_order": 0.64, "charge": -0.57, "hydrogen_bonds_accepted": 0, "angle_from_the_leaving_atom": 120}, {"atoms": "Si3–F5", "group": "F", "length_ang": 1.623, "bond_order": 0.6, "charge": -0.6, "hydrogen_bonds_accepted": 0, "angle_from_the_leaving_atom": 102}, {"atoms": "Si3–F6", "group": "F", "length_ang": 1.604, "bond_order": 0.64, "charge": -0.57, "hydrogen_bonds_accepted": 0, "angle_from_the_leaving_atom": 120}, {"atoms": "Si3–O9", "group": "OH₂", "length_ang": 2.247, "bond_order": 0.23, "charge": -0.7, "hydrogen_bonds_accepted": 1, "angle_from_the_leaving_atom": 83}], "other_imaginary_modes_counted_as_real_per_cm": ["22i"]}, {"point": "intermediate 1", "what": "an adduct", "molecules": "BSiH₅NOF₃ + H₃O⁺ + 2 H₂O", "free_energy_at_25_C_kJ_per_mol": {"ωB97M-V": 52.3, "PBE0-D3(BJ)": 54.7, "r²SCAN-D4": 50.9, "LC-ωPBE-D3(BJ)": 54.4, "CCSD(T)": 60.0, "ωB97M-V in C-PCM": 73.7}, "energy_without_thermal_terms_by_ωB97M-V_kJ_per_mol": -26.6, "centre": "Si3", "centre's_charge": 2.02, "centre's_neighbours": [{"atoms": "Si3–N2", "group": "NH(B), which leaves", "length_ang": 1.735, "bond_order": 0.71, "charge": -0.97, "hydrogen_bonds_accepted": 0}, {"atoms": "Si3–F4", "group": "F", "length_ang": 1.629, "bond_order": 0.6, "charge": -0.6, "hydrogen_bonds_accepted": 0, "angle_from_the_leaving_atom": 120}, {"atoms": "Si3–F5", "group": "F", "length_ang": 1.63, "bond_order": 0.6, "charge": -0.6, "hydrogen_bonds_accepted": 0, "angle_from_the_leaving_atom": 120}, {"atoms": "Si3–F6", "group": "F", "length_ang": 1.671, "bond_order": 0.55, "charge": -0.63, "hydrogen_bonds_accepted": 0, "angle_from_the_leaving_atom": 94}, {"atoms": "Si3–O7", "group": "OH₂", "length_ang": 1.864, "bond_order": 0.41, "charge": -0.69, "hydrogen_bonds_accepted": 0, "angle_from_the_leaving_atom": 94}]}, {"point": "saddle 2", "what": "Between the two ends of its descents, Si3–O7 forms.", "unstable_mode_per_cm": "79i", "that_mode_mostly_changes": ["Si3–O7"], "free_energy_at_25_C_kJ_per_mol": {"ωB97M-V": 88.4, "PBE0-D3(BJ)": 96.5, "r²SCAN-D4": 89.0, "LC-ωPBE-D3(BJ)": 92.8, "CCSD(T)": 96.8, "ωB97M-V in C-PCM": 113.0}, "energy_without_thermal_terms_by_ωB97M-V_kJ_per_mol": 21.0, "centre": "Si3", "centre's_charge": 2.0, "centre's_neighbours": [{"atoms": "Si3–N2", "group": "NH(B), which leaves", "length_ang": 1.732, "bond_order": 0.69, "charge": -0.97, "hydrogen_bonds_accepted": 0}, {"atoms": "Si3–F4", "group": "F", "length_ang": 1.66, "bond_order": 0.56, "charge": -0.62, "hydrogen_bonds_accepted": 0, "angle_from_the_leaving_atom": 98}, {"atoms": "Si3–F5", "group": "F", "length_ang": 1.637, "bond_order": 0.61, "charge": -0.59, "hydrogen_bonds_accepted": 0, "angle_from_the_leaving_atom": 112}, {"atoms": "Si3–F6", "group": "F", "length_ang": 1.682, "bond_order": 0.51, "charge": -0.58, "hydrogen_bonds_accepted": 1, "angle_from_the_leaving_atom": 99}, {"atoms": "Si3–O7", "group": "OH₂", "length_ang": 3.077, "bond_order": 0.05, "charge": -0.79, "hydrogen_bonds_accepted": 0, "angle_from_the_leaving_atom": 180}, {"atoms": "Si3–O9", "group": "OH₂", "length_ang": 1.804, "bond_order": 0.48, "charge": -0.67, "hydrogen_bonds_accepted": 0, "angle_from_the_leaving_atom": 109}]}, {"point": "intermediate 2", "what": "an adduct", "molecules": "BSiH₇NO₂F₃ + H₃O⁺ + H₂O", "free_energy_at_25_C_kJ_per_mol": {"ωB97M-V": 72.0, "PBE0-D3(BJ)": 82.8, "r²SCAN-D4": 72.5, "LC-ωPBE-D3(BJ)": 76.7, "CCSD(T)": 84.2, "ωB97M-V in C-PCM": 95.6}, "energy_without_thermal_terms_by_ωB97M-V_kJ_per_mol": -9.1, "centre": "Si3", "centre's_charge": 1.95, "centre's_neighbours": [{"atoms": "Si3–N2", "group": "NH(B), which leaves", "length_ang": 1.776, "bond_order": 0.64, "charge": -0.94, "hydrogen_bonds_accepted": 0}, {"atoms": "Si3–F4", "group": "F", "length_ang": 1.665, "bond_order": 0.54, "charge": -0.63, "hydrogen_bonds_accepted": 0, "angle_from_the_leaving_atom": 96}, {"atoms": "Si3–F5", "group": "F", "length_ang": 1.661, "bond_order": 0.56, "charge": -0.62, "hydrogen_bonds_accepted": 0, "angle_from_the_leaving_atom": 99}, {"atoms": "Si3–F6", "group": "F", "length_ang": 1.703, "bond_order": 0.48, "charge": -0.58, "hydrogen_bonds_accepted": 1, "angle_from_the_leaving_atom": 97}, {"atoms": "Si3–O7", "group": "OH₂", "length_ang": 1.972, "bond_order": 0.36, "charge": -0.66, "hydrogen_bonds_accepted": 0, "angle_from_the_leaving_atom": 174}, {"atoms": "Si3–O9", "group": "OH₂", "length_ang": 1.923, "bond_order": 0.38, "charge": -0.68, "hydrogen_bonds_accepted": 0, "angle_from_the_leaving_atom": 92}]}, {"point": "saddle 3", "what": "Between the two ends of its descents, H21 moves from O10 to N2.", "unstable_mode_per_cm": "961i", "that_mode_mostly_changes": ["N2–H21", "O10–H21"], "free_energy_at_25_C_kJ_per_mol": {"ωB97M-V": 78.0, "PBE0-D3(BJ)": 83.0, "r²SCAN-D4": 71.2, "LC-ωPBE-D3(BJ)": 77.1, "CCSD(T)": 89.3, "ωB97M-V in C-PCM": 93.4}, "energy_without_thermal_terms_by_ωB97M-V_kJ_per_mol": 4.3, "centre": "Si3", "centre's_charge": 1.96, "centre's_neighbours": [{"atoms": "Si3–N2", "group": "NH(B), which leaves", "length_ang": 1.849, "bond_order": 0.55, "charge": -0.93, "hydrogen_bonds_accepted": 1}, {"atoms": "Si3–F4", "group": "F", "length_ang": 1.665, "bond_order": 0.55, "charge": -0.62, "hydrogen_bonds_accepted": 0, "angle_from_the_leaving_atom": 93}, {"atoms": "Si3–F5", "group": "F", "length_ang": 1.663, "bond_order": 0.53, "charge": -0.63, "hydrogen_bonds_accepted": 0, "angle_from_the_leaving_atom": 95}, {"atoms": "Si3–F6", "group": "F", "length_ang": 1.664, "bond_order": 0.53, "charge": -0.62, "hydrogen_bonds_accepted": 0, "angle_from_the_leaving_atom": 96}, {"atoms": "Si3–O7", "group": "OH₂", "length_ang": 1.946, "bond_order": 0.37, "charge": -0.66, "hydrogen_bonds_accepted": 0, "angle_from_the_leaving_atom": 178}, {"atoms": "Si3–O9", "group": "OH₂", "length_ang": 1.865, "bond_order": 0.41, "charge": -0.68, "hydrogen_bonds_accepted": 0, "angle_from_the_leaving_atom": 93}], "other_changing_bonds": [{"atoms": "N2–H21", "length_ang": 1.343, "bond_order": 0.35}, {"atoms": "O10–H21", "length_ang": 1.194, "bond_order": 0.45}]}, {"point": "intermediate 3", "what": "an adduct", "molecules": "BSiH₈NO₂F₃⁺ + 2 H₂O", "free_energy_at_25_C_kJ_per_mol": {"ωB97M-V": 41.7, "PBE0-D3(BJ)": 52.5, "r²SCAN-D4": 42.9, "LC-ωPBE-D3(BJ)": 40.6, "CCSD(T)": 48.3, "ωB97M-V in C-PCM": 50.0}, "energy_without_thermal_terms_by_ωB97M-V_kJ_per_mol": -35.3, "centre": "Si3", "centre's_charge": 1.99, "centre's_neighbours": [{"atoms": "Si3–N2", "group": "NH₂(B), which leaves", "length_ang": 1.921, "bond_order": 0.45, "charge": -0.83, "hydrogen_bonds_accepted": 0}, {"atoms": "Si3–F4", "group": "F", "length_ang": 1.657, "bond_order": 0.56, "charge": -0.62, "hydrogen_bonds_accepted": 0, "angle_from_the_leaving_atom": 91}, {"atoms": "Si3–F5", "group": "F", "length_ang": 1.647, "bond_order": 0.56, "charge": -0.62, "hydrogen_bonds_accepted": 0, "angle_from_the_leaving_atom": 94}, {"atoms": "Si3–F6", "group": "F", "length_ang": 1.681, "bond_order": 0.5, "charge": -0.58, "hydrogen_bonds_accepted": 0, "angle_from_the_leaving_atom": 89}, {"atoms": "Si3–O7", "group": "OH₂", "length_ang": 1.882, "bond_order": 0.41, "charge": -0.65, "hydrogen_bonds_accepted": 0, "angle_from_the_leaving_atom": 177}, {"atoms": "Si3–O9", "group": "OH₂", "length_ang": 1.821, "bond_order": 0.44, "charge": -0.69, "hydrogen_bonds_accepted": 0, "angle_from_the_leaving_atom": 91}]}, {"point": "saddle 4", "what": "Between the two ends of its descents, Si3–N2 breaks and H20 moves from O9 to O8.", "unstable_mode_per_cm": "96i", "that_mode_mostly_changes": ["N2–Si3"], "free_energy_at_25_C_kJ_per_mol": {"ωB97M-V": 77.4, "PBE0-D3(BJ)": 86.8, "r²SCAN-D4": 75.6, "LC-ωPBE-D3(BJ)": 81.1, "CCSD(T)": 86.7, "ωB97M-V in C-PCM": 89.6}, "energy_without_thermal_terms_by_ωB97M-V_kJ_per_mol": 11.2, "centre": "Si3", "centre's_charge": 2.07, "centre's_neighbours": [{"atoms": "Si3–N2", "group": "NH₂(B), which leaves", "length_ang": 2.906, "bond_order": 0.06, "charge": -0.78, "hydrogen_bonds_accepted": 0}, {"atoms": "Si3–F4", "group": "F", "length_ang": 1.639, "bond_order": 0.57, "charge": -0.6, "hydrogen_bonds_accepted": 0, "angle_from_the_leaving_atom": 90}, {"atoms": "Si3–F5", "group": "F", "length_ang": 1.622, "bond_order": 0.63, "charge": -0.58, "hydrogen_bonds_accepted": 0, "angle_from_the_leaving_atom": 72}, {"atoms": "Si3–F6", "group": "F", "length_ang": 1.636, "bond_order": 0.58, "charge": -0.61, "hydrogen_bonds_accepted": 0, "angle_from_the_leaving_atom": 87}, {"atoms": "Si3–O7", "group": "OH₂", "length_ang": 1.768, "bond_order": 0.48, "charge": -0.66, "hydrogen_bonds_accepted": 0, "angle_from_the_leaving_atom": 177}, {"atoms": "Si3–O9", "group": "OH₂", "length_ang": 1.738, "bond_order": 0.55, "charge": -0.7, "hydrogen_bonds_accepted": 0, "angle_from_the_leaving_atom": 78}], "other_changing_bonds": [{"atoms": "O8–H20", "length_ang": 1.389, "bond_order": 0.26}, {"atoms": "O9–H20", "length_ang": 1.077, "bond_order": 0.55}]}, {"point": "the products' complex", "molecules": "SiHOF₃ + BH₄N + H₃O⁺ + 2 H₂O", "free_energy_at_25_C_kJ_per_mol": {"ωB97M-V": 4.0}, "energy_without_thermal_terms_by_ωB97M-V_kJ_per_mol": -55.8, "centre": "Si3", "centre's_charge": 2.14, "centre's_neighbours": [{"atoms": "Si3–N2", "group": "NH₂(B), which leaves", "length_ang": 3.491, "bond_order": 0, "charge": -0.77, "hydrogen_bonds_accepted": 0}, {"atoms": "Si3–F4", "group": "F", "length_ang": 1.584, "bond_order": 0.66, "charge": -0.56, "hydrogen_bonds_accepted": 0}, {"atoms": "Si3–F5", "group": "F", "length_ang": 1.588, "bond_order": 0.66, "charge": -0.57, "hydrogen_bonds_accepted": 0}, {"atoms": "Si3–F6", "group": "F", "length_ang": 1.585, "bond_order": 0.66, "charge": -0.56, "hydrogen_bonds_accepted": 0}, {"atoms": "Si3–O9", "group": "OH", "length_ang": 1.593, "bond_order": 0.81, "charge": -0.9, "hydrogen_bonds_accepted": 1}]}], "barrier": {"range_over_the_methods_kJ_per_mol": 24.6, "that_range_as_percent_of_ωB97M-V's_barrier": 28, "by_ωB97M-V_it_runs": "from the separate reactants to saddle 2", "its_parts_by_ωB97M-V_kJ_per_mol": {"energy_in_a_vacuum": 136.7, "the_continuum": -115.7, "zero_point_energy": 12.3, "thermal_enthalpy": -2.7, "minus_T_times_entropy": 57.7}}, "rates": [{"celsius": 25, "barrier_by_ωB97M-V_kJ_per_mol": 88.4, "log10_of_the_rate_per_second_with_1_mol_per_L_of_etchant": {"ωB97M-V": -2.7, "PBE0-D3(BJ)": -4.1, "r²SCAN-D4": -2.8, "LC-ωPBE-D3(BJ)": -3.5, "CCSD(T)": -4.2, "ωB97M-V in C-PCM": -7.0}, "log10_of_the_dilute_rate_constant_from_the_separate_reactants_by_ωB97M-V_L_per_mol_s": -2.7}, {"celsius": 80, "barrier_by_ωB97M-V_kJ_per_mol": 98.8, "log10_of_the_rate_per_second_with_1_mol_per_L_of_etchant": {"ωB97M-V": -1.7, "PBE0-D3(BJ)": -2.9, "r²SCAN-D4": -1.8, "LC-ωPBE-D3(BJ)": -2.4, "CCSD(T)": -3.0, "ωB97M-V in C-PCM": -5.4}}, {"celsius": 160, "barrier_by_ωB97M-V_kJ_per_mol": 113.7, "log10_of_the_rate_per_second_with_1_mol_per_L_of_etchant": {"ωB97M-V": -0.8, "PBE0-D3(BJ)": -1.7, "r²SCAN-D4": -0.8, "LC-ωPBE-D3(BJ)": -1.3, "CCSD(T)": -1.8, "ωB97M-V in C-PCM": -3.7}}], "net_reaction": {"about": "That bond's reaction with the neutral reagent, between separate molecules in the continuum with no explicit water, each at 1 mol/L but for water, which is pure. Against eight measured equilibria, ωB97M-V's net reactions are 28 kJ/mol (109%) too favourable for the four in which HF replaces a borate's OH, and 6 (47%) off on average for the rest.", "smiles": "BN[Si](F)(F)F + O >> BN + O[Si](F)(F)F", "free_energy_at_25_C_kJ_per_mol": {"ωB97M-V": -55.1, "PBE0-D3(BJ)": -54.1, "r²SCAN-D4": -59.1, "LC-ωPBE-D3(BJ)": -53.2, "CCSD(T)": -54.7, "ωB97M-V in C-PCM": -60.8}, "energy_without_thermal_terms_by_ωB97M-V_kJ_per_mol": -44.0}, "other_saddles_or_held_points": {"about": "These are the structures' own B3LYP-D4 energies, with no thermal terms, above the reactants' complex. None is on the paths above.", "list": [{"between": ["the products' complex", "a side reaction's product"], "is_a_saddle": true, "energy_kJ_per_mol": 4.0, "changing_bonds_ang": ["N–Si 2.32"]}, {"between": ["the products' complex", "an adduct"], "is_a_saddle": true, "energy_kJ_per_mol": 7.3, "changing_bonds_ang": ["N–Si 2.30"]}, {"between": ["an adduct", "an adduct"], "is_a_saddle": true, "energy_kJ_per_mol": 37.1, "changing_bonds_ang": ["N–H 1.25", "O–H 1.28"]}, {"between": ["intermediate 1", "an adduct"], "is_a_saddle": true, "energy_kJ_per_mol": 47.8, "changing_bonds_ang": ["N–H 1.25", "O–H 1.29"]}, {"between": ["intermediate 2", "an adduct"], "is_a_saddle": true, "energy_kJ_per_mol": 59.4, "changing_bonds_ang": ["Si–O 3.08"]}, {"between": ["intermediate 1", "an adduct"], "is_a_saddle": true, "energy_kJ_per_mol": 79.1, "changing_bonds_ang": ["N–H 1.46", "O–H 1.12"]}]}, "starts_in_the_search": 9131, "series": ["SiF₃ bound to N, in which what changes is the group that leaves", "SiF₃–NHBH₂ with each etchant"], "structures_ang": {"the separate cluster": ["B 1.322 -0.371 -0.742", "N 0.329 -0.549 0.253", "Si -1.024 0.444 0.425", "F -1.841 0.043 1.724", "F -0.648 1.982 0.551", "F -2.027 0.363 -0.804", "H 2.254 -1.130 -0.798", "H 1.203 0.550 -1.513", "H 0.432 -1.332 0.904"], "the reactants' complex": ["B -0.263 0.843 2.925", "N 0.099 0.018 1.834", "Si -0.765 -1.325 1.306", "F -1.302 -2.221 2.499", "F 0.143 -2.245 0.381", "F -2.053 -0.969 0.440", "O -0.129 -1.707 -2.587", "O -1.614 1.773 -0.825", "O 0.468 0.682 -1.863", "O 2.317 0.617 -0.032", "H -1.248 0.570 3.566", "H 0.418 1.800 3.192", "H 0.933 0.275 1.287", "H 0.384 -2.012 -3.353", "H 1.203 0.657 -1.163", "H 0.072 -2.340 -1.878", "H -2.094 2.326 -1.462", "H -2.253 1.097 -0.543", "H -0.370 1.106 -1.451", "H 0.248 -0.278 -2.147", "H 2.843 1.432 0.024", "H 2.963 -0.099 -0.150"], "saddle 1": ["B 2.045 1.106 1.500", "N 0.953 0.269 1.177", "Si 0.501 -1.229 1.870", "F 0.937 -2.608 1.173", "F 1.504 -1.315 3.143", "F -0.881 -1.355 2.675", "O -0.491 1.632 -1.927", "O 0.343 -0.810 -2.175", "O -0.973 -1.242 0.174", "O -2.236 1.201 -0.222", "H 2.186 2.128 0.872", "H 2.816 0.806 2.374", "H 0.366 0.612 0.418", "H -0.125 0.699 -2.114", "H -1.270 1.514 -1.195", "H -0.873 1.981 -2.752", "H 1.306 -0.924 -2.102", "H 0.085 -1.270 -2.991", "H -0.539 -1.239 -0.717", "H -1.551 -2.023 0.193", "H -2.144 1.768 0.561", "H -1.959 0.299 0.065"], "intermediate 1": ["B 0.107 1.205 1.791", "N -1.278 1.219 1.543", "Si -2.323 0.510 0.353", "F -2.868 -1.012 0.556", "F -2.613 1.293 -1.046", "F -3.708 1.143 1.040", "O -0.929 -0.296 -0.586", "O 2.524 -0.893 -0.884", "O 1.062 1.008 -1.804", "O 0.696 -2.204 0.355", "H 0.526 1.821 2.743", "H 0.869 0.600 1.086", "H -1.812 1.766 2.220", "H -0.267 0.270 -1.068", "H 0.817 -2.243 1.320", "H -0.421 -1.047 -0.173", "H 2.002 -0.113 -1.304", "H 2.928 -1.419 -1.600", "H 1.020 1.106 -2.770", "H 1.286 1.888 -1.454", "H 0.535 -3.119 0.067", "H 1.846 -1.483 -0.384"], "saddle 2": ["B -2.383 1.666 -0.095", "N -1.666 1.031 -1.121", "Si -0.729 -0.425 -1.132", "F -0.281 -0.394 -2.730", "F -1.654 -1.750 -1.397", "F -0.762 -0.771 0.513", "O 0.944 -3.007 -1.163", "O 0.002 0.468 2.670", "O 1.001 -0.016 -0.829", "O 2.210 0.566 1.432", "H -2.988 2.683 -0.343", "H -2.401 1.206 1.020", "H 0.955 0.592 2.283", "H -1.714 1.487 -2.033", "H 1.574 -2.938 -1.895", "H 0.202 -3.505 -1.538", "H -0.387 1.347 2.848", "H -0.509 0.050 1.924", "H 1.459 0.170 0.052", "H 1.582 0.210 -1.576", "H 2.867 -0.087 1.730", "H 2.678 1.418 1.382"], "intermediate 2": ["B -1.911 1.446 0.039", "N -0.989 0.894 -0.846", "Si -0.526 -0.798 -1.124", "F -0.148 -0.625 -2.737", "F -2.035 -1.434 -1.405", "F -0.566 -1.282 0.508", "O 0.193 -2.616 -1.384", "O 0.149 0.114 2.546", "O 1.327 -0.413 -0.786", "O 1.853 1.379 1.171", "H -2.098 2.644 0.050", "H -2.534 0.737 0.799", "H 0.855 0.714 2.076", "H -0.514 1.558 -1.459", "H -0.033 -3.264 -0.695", "H -0.016 -3.028 -2.240", "H -0.573 0.683 2.878", "H -0.226 -0.466 1.819", "H 1.545 0.280 -0.104", "H 1.859 -0.220 -1.576", "H 2.762 1.398 1.517", "H 1.626 2.300 0.954"], "saddle 3": ["B -1.677 0.865 -1.496", "N -0.947 -0.319 -1.125", "Si 0.897 -0.371 -0.991", "F 1.042 -1.514 -2.192", "F 0.915 -1.502 0.227", "F 1.187 0.902 -2.024", "O 2.832 -0.397 -0.785", "O -0.159 0.348 2.702", "O 0.916 0.906 0.368", "O -1.890 -0.938 1.146", "H -2.681 0.764 -2.155", "H -1.307 1.937 -1.093", "H -0.464 1.118 3.211", "H -1.277 -1.142 -1.638", "H 3.223 -1.241 -0.499", "H 3.350 -0.084 -1.548", "H 0.381 -0.178 3.316", "H -1.343 -0.481 1.850", "H 0.710 1.826 0.134", "H 0.544 0.707 1.282", "H -1.454 -0.607 0.085", "H -2.799 -0.599 1.223"], "intermediate 3": ["B -1.478 0.689 -1.929", "N -1.067 -0.466 -1.095", "Si 0.845 -0.351 -0.944", "F 1.035 -1.353 -2.249", "F 0.954 -1.568 0.159", "F 0.819 1.027 -1.906", "O 2.711 -0.133 -0.832", "O 0.121 0.083 2.862", "O 0.695 0.785 0.472", "O -2.273 -0.601 1.504", "H -1.593 0.533 -3.112", "H -1.748 1.716 -1.373", "H 0.172 0.806 3.509", "H -1.279 -1.366 -1.539", "H 3.232 -0.904 -0.541", "H 3.166 0.254 -1.603", "H 0.665 -0.635 3.225", "H -1.545 -0.354 2.110", "H 0.524 1.732 0.346", "H 0.503 0.498 1.437", "H -1.501 -0.465 -0.147", "H -2.958 0.071 1.647"], "saddle 4": ["B -2.261 1.521 0.344", "N -1.381 0.942 1.259", "Si -0.584 -1.415 -0.243", "F -1.879 -1.234 -1.230", "F -1.521 -1.908 0.986", "F 0.759 -1.457 0.690", "O -0.108 -2.902 -1.073", "O 2.404 0.846 -0.700", "O 0.190 -0.144 -1.142", "O 1.426 2.002 1.737", "H -3.425 1.197 0.346", "H -1.839 2.321 -0.459", "H -1.712 0.345 2.013", "H -0.420 1.270 1.395", "H 0.635 -3.471 -0.791", "H -0.664 -3.357 -1.736", "H 3.115 0.184 -0.660", "H 2.666 1.479 -1.391", "H -0.281 0.320 -1.856", "H 1.165 0.273 -0.957", "H 1.829 1.568 2.504", "H 1.886 1.618 0.965"], "the products' complex": ["B 1.743 -1.957 -0.563", "N 1.685 -0.579 -0.714", "Si -1.612 -0.548 -1.862", "F -1.284 -2.094 -1.747", "F -3.074 -0.464 -2.477", "F -0.643 0.093 -2.939", "O 0.645 1.148 2.364", "O -0.282 2.358 0.088", "O -1.529 0.155 -0.435", "O -0.626 -0.877 1.876", "H 1.349 -2.465 0.464", "H 2.182 -2.641 -1.457", "H 2.009 -0.095 -1.547", "H 0.359 1.595 3.178", "H 0.377 1.734 1.612", "H 1.332 0.049 0.002", "H -0.002 -1.599 1.664", "H 0.391 2.599 -0.571", "H -0.854 3.139 0.175", "H -1.070 1.052 -0.286", "H -1.065 -0.627 1.016", "H -0.031 0.023 2.159"]}, "run_times": ["search by a learned potential (OrbMol-v2) plus a model of solvation, 2 runs (13 to 22 atoms): 310 to 1,860 s each on 16 vCPUs (AMD EPYC).", "convergence of saddles, with the descents to their ends, by B3LYP-D4 in C-PCM water, in PySCF, 11 runs (22 atoms): 245 to 1,009 s each on 8 vCPUs (AMD EPYC, Intel Xeon).", "relaxation of the lowest candidates by B3LYP-D4 in C-PCM water, in PySCF, 5 runs (22 atoms): 180 to 451 s each on 8 vCPUs (AMD EPYC, Intel Xeon).", "vibrations by B3LYP-D4 in C-PCM water, in PySCF, 9 runs (22 atoms): 363 to 536 s each on 16 vCPUs (AMD EPYC, Intel Xeon).", "def2-TZVPD single points in PySCF, in four functionals in SMD water, and in ωB97M-V also in C-PCM and a vacuum, 17 runs (3 to 22 atoms): 18 to 721 s each on 4 vCPUs (AMD EPYC, Intel Xeon).", "search by a learned potential (OrbMol-v2) plus a model of solvation, 4 runs (3 to 9 atoms): 10 to 221 s each on 4 vCPUs (AMD EPYC, Intel Xeon).", "relaxation of the lowest candidates by B3LYP-D4 in C-PCM water, in PySCF, 5 runs (3 to 13 atoms): 16 to 107 s each on 4 vCPUs (AMD EPYC).", "vibrations by B3LYP-D4 in C-PCM water, in PySCF, 5 runs (3 to 13 atoms): 7 to 149 s each on 4 vCPUs (AMD EPYC, Intel Xeon)."]}